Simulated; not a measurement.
{"formula": "CsAmCl3", "space_group": "P4/mbm", "property": "electric field gradients and quadrupole couplings", "method": {"name": "r²SCAN+rVV10", "program": "dft", "known_error": "In our tests on 74 crystals, none a known magnet or with a U, 83 quadrupole couplings lay typically 10% from the measured ones, but small ones can be far off, and in four salts with nearly degenerate d orbitals Fe's Mössbauer splittings were mostly 1.6 to 3 times too large."}, "notes": ["The gradients are for atoms at rest. Vzz is the tensor's principal value of largest size. A coupling is the size of eQVzz/h, for the isotope's tabulated quadrupole moment Q (Stone, IAEA, INDC(NDS)-0833, 2021). A site's number counts its element's sites in the structure's order.", "Spin–orbit coupling is left out, which can move the gradients at and beside Am. In our tests it moved some heavy elements' by next to nothing, and Bi's in Bi₂Se₃ by over half.", "The gradients are those of the magnetic state, whose order, uneven filling of the orbitals or slight distortion can give a site a gradient or an asymmetry that the structure's symmetry forbids. Where it makes a site's atoms differ, the largest is given. An NQR line leaves out the hyperfine field of that order, which would split it.", "The remaining notes are on the crystal's structure and ground state.", "Nearly all the compounds of Am from which the hull is built are copies of like elements' compounds, so a missing competing phase is likelier than usual.", "In our tests against measurement, r²SCAN bound trivalent americium too weakly, by about 0.8 eV for each Am atom, and tetravalent by 0.4. So it can make americium divalent where it really isn't.", "r²SCAN puts the filled 5f levels of americium too high and the empty ones too low, so the real gap may be much wider than r²SCAN's, as it was by 1.5 to 2 eV in our tests of three dioxides.", "The ground state's two gaps alone don't show whether spin–orbit coupling has inverted the bands.", "With spin–orbit coupling a gap in r²SCAN+rVV10 is usually too narrow, unless the bands are inverted, so it needn't be nearer the real one than the gap without.", "r²SCAN+rVV10 can choose the wrong magnetic order, or give one to a crystal that really has none."], "values": {"sites": {"Cs": {"Vzz_1e21_V_per_m2": 6.69, "asymmetry": 0.61, "isotope": "133Cs", "quadrupole_coupling_size_MHz": 0.555, "highest_NQR_line_MHz": 0.114}, "Am": {"Vzz_1e21_V_per_m2": null}, "Cl1": {"Vzz_1e21_V_per_m2": 2.48, "asymmetry": 0.0, "Vzz_axis": "along c (towards a neighbouring Am)", "isotope": "35Cl", "quadrupole_coupling_size_MHz": 4.9, "highest_NQR_line_MHz": 2.45}, "Cl2": {"Vzz_1e21_V_per_m2": 2.58, "asymmetry": 0.26, "Vzz_axis": "at right angles to c", "isotope": "35Cl", "quadrupole_coupling_size_MHz": 5.09, "highest_NQR_line_MHz": 2.57}}}, "structure": {"cell": {"a": 7.732, "c": 5.69}, "sites": [["Cs", "2c", 0, 0.5, 0.5], ["Am", "2a", 0, 0, 0], ["Cl", "2b", 0, 0, 0.5], ["Cl", "4g", 0.1873, 0.6873, 0]], "relaxed_in": "r²SCAN+rVV10", "starting_structure": "a calculated one, made by putting other elements into a structure from the Materials Project or the Crystallography Open Database, with its cell estimated from like compounds, by learned potentials and a fit to DFT's volumes"}, "ground_state": {"method": "r²SCAN+rVV10", "program": "dft", "energy_above_hull_meV_per_atom": 24, "magnetic_order": "ferromagnetic"}, "notes_on_the_results": {"notes": ["In 10²¹ V/m², Vzz comes out as +5.08 (asymmetry 0.00) at Am. That isn't given as a value, since the f shell may be partly filled, and this calculation can't be relied on for which of its orbitals are filled.", "By Löwdin's projections, Cl1's p orbital along the axis of Vzz holds 1.77 electrons, and the two across it 1.83 each on average; Cl2's p orbital along the axis of Vzz holds 1.77 electrons, and the two across it 1.82 each on average. These counts move charge from anions to cations, so they compare only between sites with like neighbours, and to about 0.03 electron. In our tests an imbalance of under 0.2 electron followed the gradient poorly."]}, "run_times": {"this_property": ["r²SCAN+rVV10 single point with electric field gradients (10 atoms, 128 k-points, spin-polarised): 70 s on 4 vCPUs (Intel Xeon).", "r²SCAN+rVV10 single point (10 atoms, 128 k-points, spin-polarised): 2.2 min on 4 vCPUs (Intel Xeon).", "Together these used 13 vCPU-minutes."]}}